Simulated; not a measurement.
{"formula": "La3CoGaS7", "space_group": "P6_3", "property": "lattice thermal conductivity", "of": {"temperature_K": 300}, "method": {"name": "the phonons' Boltzmann equation with three-phonon, four-phonon and isotope scattering but none by spins, and wave-like tunnelling between branches, on forces from r²SCAN", "program": "The DFT code, phono3py 4.13 and FourPhonon 1.3, with our own scripts for the force constants", "known_error": "In our test of r²SCAN near 300 K on 44 crystals that are bonded in three dimensions, it lay typically 13% above single crystals' measured values and 50% above polycrystals', and one in ten was off by a factor of 2. None of those was a metal or a magnet, or held hydrogen."}, "notes": ["The conductivity is a mean over directions, for the perfect lattice as it is at 0 K, whether or not that survives to this temperature.", "The force constants were fitted to the forces in 30 randomly displaced supercells, with Born charges found by perturbation theory with PBEsol+U, on the crystal as relaxed in that, with a U of 3.32 eV on Co.", "The strongest bonds set the cubic forces' share, which says little of a loosely held atom.", "The carriers' medians are weighted by the heat that each mode carries, and that of the free path needn't be the product of the other two. These medians follow whichever modes still carry the heat, so more scattering can raise them.", "Branches are counted from the lowest at each wavevector.", "The phonons' mesh has 275 wavevectors, and a listed mode's share of the heat is that of all its equivalent wavevectors together. The modes nearest Γ also stand for the longer waves that the mesh misses, so their shares, and those of the lowest frequencies, depend on the mesh.", "Tunnelling between branches is in the conductivity, and is left out of the shares of the heat and of the medians.", "The grains' walls are taken to scatter every phonon. The values by axis within one grain have the bulk crystal's tunnelling.", "An element's sites are numbered in the order in which the structure lists them.", "The heat capacity and the diffusivity too are the vibrations' alone.", "Wavevectors q are in the reciprocal axes of the conventional cell.", "The remaining notes are on the crystal's structure and ground state.", "r²SCAN can choose the wrong magnetic order, or give one to a crystal that really has none."], "caution": "The crystal's structure or ground state is in some doubt; see the notes after the results.", "structure": {"cell": {"a": 10.185, "c": 6.088}, "sites": [["La", "6c", 0.143, 0.3736, 0], ["Co", "2a", 0, 0, 0.2938], ["Ga", "2b", "1/3", "2/3", 0.4202], ["S", "2b", "1/3", "2/3", 0.7873], ["S", "6c", 0.0882, 0.2261, 0.553], ["S", "6c", 0.098, 0.5788, 0.2744]], "relaxed_in": "r²SCAN", "starting_structure": "a measured one from the Crystallography Open Database"}, "values": {"conductivity_W_per_m_K": 1.4, "conductivity_by_axis_W_per_m_K": {"a": 1.2, "b": 1.2, "c": 1.7}, "isotopically_pure_conductivity_W_per_m_K": 1.4, "conductivity_in_100_nm_grains_W_per_m_K": 1.0, "conductivity_by_axis_within_one_100_nm_grain_W_per_m_K": {"a": 0.88, "b": 0.88, "c": 1.3}, "frequency_below_which_heat_is_carried_in_100_nm_grains_cm-1": {"50%": 38, "90%": 104}, "percent_of_heat_by_the_lowest_three_branches_in_100_nm_grains": 72, "lattice_thermal_diffusivity_mm2_per_s": 0.83, "isochoric_heat_capacity_MJ_per_m3_K": 1.68, "heat_carriers": {"median_free_path_nm": 45, "median_speed_km_per_s": 2.3, "median_lifetime_ps": 13, "percent_of_heat_capacity_that_carries_half_the_heat": 0.34}, "frequency_below_which_heat_is_carried_cm-1": {"50%": 34, "90%": 75}, "percent_of_heat_by_frequency_cm-1": {"0 to 20": 22, "20 to 40": 42, "40 to 60": 21, "60 to 80": 7, "80 to 100": 2, "100 to 120": 1, "120 to 140": 2, "over 140": 4}, "percent_of_heat_by_branch": {"1": 27, "2": 25, "3": 29, "4": 2, "5": 3, "6": 1, "7 to 72": 13}, "modes_that_carry_the_most_heat": [{"branch": 3, "at": "q = (1/5, 0, 1/11)", "equivalent_wavevectors": 12, "frequency_cm-1": 41, "speed_km_per_s": 3.9, "lifetime_ps": 13, "percent_of_heat": 9.5}, {"branch": 3, "at": "q = (1/5, 0, 0)", "equivalent_wavevectors": 6, "frequency_cm-1": 34, "speed_km_per_s": 3.8, "lifetime_ps": 18, "percent_of_heat": 7.8}, {"branch": 3, "at": "q = (0, 0, 1/11)", "equivalent_wavevectors": 2, "frequency_cm-1": 20, "speed_km_per_s": 4.0, "lifetime_ps": 70, "percent_of_heat": 6.9}, {"branch": 2, "at": "q = (1/5, 0, 1/11)", "equivalent_wavevectors": 12, "frequency_cm-1": 24, "speed_km_per_s": 2.4, "lifetime_ps": 23, "percent_of_heat": 6.4}, {"branch": 2, "at": "q = (1/5, 0, 0)", "equivalent_wavevectors": 6, "frequency_cm-1": 21, "speed_km_per_s": 2.4, "lifetime_ps": 34, "percent_of_heat": 6.0}, {"branch": 1, "at": "q = (1/5, 0, 1/11)", "equivalent_wavevectors": 12, "frequency_cm-1": 19, "speed_km_per_s": 2.2, "lifetime_ps": 25, "percent_of_heat": 5.8}, {"branch": 1, "at": "q = (1/5, 0, 0)", "equivalent_wavevectors": 6, "frequency_cm-1": 19, "speed_km_per_s": 2.7, "lifetime_ps": 27, "percent_of_heat": 5.8}, {"branch": 1, "at": "q = (1/5, 0, 2/11)", "equivalent_wavevectors": 12, "frequency_cm-1": 26, "speed_km_per_s": 2.2, "lifetime_ps": 18, "percent_of_heat": 3.2}], "heat_capacity_weighted_anharmonic_linewidth_percent_of_frequency": 3.7, "cubic_forces_at_classical_thermal_displacements_percent_of_harmonic": 19, "four_phonon_percent_of_heat_carrying_phonons_scattering": 7, "tunnelling_percent_of_conductivity": 18}, "ground_state": {"method": "r²SCAN", "program": "dft", "energy_above_hull_meV_per_atom": 3, "magnetic_order": "antiferromagnetic", "kind_of_order_is_decided_in_this_method": false}, "notes_on_the_results": {"notes": ["The forces are those of the antiferromagnetic state that was calculated, at 0 K. Its spins then have less symmetry than the crystal, so the fit averages the force constants over their domains, and misses the harmonic forces by 1.2%. Heat that the spins carry is left out, and so is their scattering of phonons. That scattering would lower the lattice's part, above all where the spins are disordered. In our test at 300 K, MnF₂, MnO and MnTe, and NiO and Fe₂O₃ with a U, came out at 0.7 to 1.4 times their measured conductivities, but Cr₂O₃ at 3.4 times.", "The conductivity would be 6% higher without four-phonon scattering, and unchanged in the relaxation-time approximation.", "Our own correction for the longest sound waves, which phono3py's mesh samples poorly, gives 16% of the conductivity.", "Tunnelling isn't calculated again for the mean values without four-phonon scattering, with one isotope of each element and in grains, but is held at 0.26 W/(m K).", "By the fitted force constants, the lowest optical mode at Γ is 50 cm⁻¹, moving the atoms mostly perpendicular to c, with 80% of its kinetic energy on La and 16% on S; and the lowest mode of the waves that double the cell, at M, is 39 cm⁻¹, moving the atoms mostly perpendicular to c, with 72% of its kinetic energy on La and 20% on S (11% on S3). Under 40 cm⁻¹ the fit can be off by tens of cm⁻¹, and can hide a weak instability.", "A separate calculation of its harmonic spectrum, by frozen waves, found no imaginary mode at its own wavevectors.", "The remaining notes are on the crystal's structure and ground state.", "The magnetic order is undecided, since the states that were compared may fill their orbitals differently.", "In its magnetic order, a distortion shifts atoms by up to 0.04 Å, which is averaged out in the structure that is given.", "Without a U, the gap in r²SCAN of a compound with moments on an open d shell can be several times too narrow."]}, "run_times": {"this_property": ["Drawing of randomly displaced supercells: 3 s on 4 vCPUs (AMD EPYC).", "r²SCAN single point, 32 runs (spin-polarised): from 2.9 min (144 atoms, 2 k-points) to 13 min (144 atoms, 2×2×2 k-mesh) on 16 vCPUs (AMD EPYC), summing to 3.6 h.", "r²SCAN single point, 2 runs (240 atoms, 2×2×2 k-mesh, spin-polarised): 43 to 48 min each on 32 vCPUs (Intel Xeon).", "PBEsol+U single point, 3 runs (48 atoms, spin-polarised): from 36 s (12 k-points) to 1.7 min (48 k-points) on 16 vCPUs (AMD EPYC), summing to 3.1 min.", "PBEsol+U search for the lowest filling of the orbitals (48 atoms, 4 k-points, spin-polarised, light settings): 2.9 min on 16 vCPUs (AMD EPYC).", "PBEsol+U relaxation (48 atoms, 12 k-points, spin-polarised, 6 steps): 69 s on 16 vCPUs (AMD EPYC).", "PBEsol+U single point with band energies, 2 runs (48 atoms, 48 k-points, spin-polarised): 2.0 min (bands at 21 k-points) and 3.5 min (bands at 46 k-points) on 16 vCPUs (AMD EPYC).", "PBEsol+U DFPT permittivity and Born charges with their ground state (48 atoms, 24 k-points, 64-point k-mesh for the field's response in a reduced basis, spin-polarised): 27 min on 32 vCPUs (AMD EPYC).", "phono3py and FourPhonon, phonon Boltzmann transport with three-phonon scattering and randomly sampled four-phonon processes, after a fit of force constants to given forces (24 atoms, 275 three-phonon q-points): 3.7 min on 16 vCPUs (Intel Xeon).", "Together these used 125 vCPU-hours."]}}